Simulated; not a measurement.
{"formula": "LaNb3O9", "space_group": "P2_1/m", "property": "Bader charges", "method": {"name": "r²SCAN, with Bader's analysis of the density", "program": "our DFT code", "known_error": "In our tests on over 100 crystals, our DFT code's and VASP's mean charges of an element differed by 0.01 e in the median, and by about 0.3 e at most, in perchlorates, where our DFT code's match a calculation with all the electrons."}, "notes": ["Sites are numbered by element in the order of the structure's list, and are given only where an element's atoms differ by 0.05 e or more.", "A Bader charge is not an oxidation state: in a salt it's usually smaller, and in an alloy it also counts how the atoms share the space.", "Our own script averages the atoms' charges, and gives any maximum of the density on a bond between two like atoms of a non-metal or metalloid to those atoms.", "The remaining notes are on the crystal's structure and ground state.", "In a wide-gap oxide of Ti, V, Nb, Ta, Mo or W, the gap in r²SCAN is typically 0 to 15% below the measured edge of absorption, by our tests."], "values": {"mean_charges_e": {"La": 2.24, "Nb": 2.9, "O": -1.21}, "charges_of_unlike_sites_e": {"Nb1": 2.94, "Nb2": 2.87, "O1": -1.15, "O2": -1.23, "O3": -1.24, "O4": -1.23, "O5": -1.3, "O6": -1.12}, "mean_basin_volumes_Å3": {"La": 18.0, "Nb": 9.1, "O": 13.9}}, "structure": {"cell": {"a": 5.479, "b": 7.592, "c": 8.216, "beta": 91.99}, "sites": [["La", "2e", 0.033, 0.25, 0.4358], ["Nb", "2a", 0, 0, 0], ["Nb", "4f", 0.4774, 0.0079, 0.7014], ["O", "2e", 0.08, 0.25, 0.9868], ["O", "2e", 0.3599, 0.25, 0.6636], ["O", "2e", 0.4487, 0.25, 0.3105], ["O", "4f", 0.157, 0.5511, 0.7879], ["O", "4f", 0.2692, 0.5357, 0.4658], ["O", "4f", 0.3156, 0.5468, 0.1219]], "relaxed_in": "r²SCAN", "starting_structure": "a calculated one from the Alexandria database"}, "ground_state": {"method": "r²SCAN", "program": "our DFT code", "energy_above_hull_meV_per_atom": 0, "magnetic_order": "none"}, "run_times": {"this_property": ["Our DFT code, r²SCAN single point with Bader charges (26 atoms, 112 k-points): 17 s on 16 vCPUs (AMD EPYC)."]}}